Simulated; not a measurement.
{"formula": "RhIrPt2", "space_group": "P4mm", "property": "optical response and colour of a metal", "method": {"name": "r²SCAN", "program": "dft", "known_error": "In our tests on 21 metals, its reflectance near 633 nm missed the measured one by 4 percentage points in the median, but by 19 to 28 in copper, TiN and AuAl₂, and in an earlier test by 38 in VN."}, "notes": ["The spectrum is that of independent particles, without local fields or spin–orbit coupling. The free electrons' damping isn't calculated, but taken as 0.1 eV. The transitions between bands are smeared by 0.1 eV, and their lifetimes, which would smooth peaks and dips, are left out.", "A reflectance is a flat surface's at normal incidence, and the colour is that of its mirror reflection in daylight. They and ε are means over polarisations. The film is free-standing and has that mean ε, and the sunlight is AM1.5G. The sphere is far smaller than the wavelength, and a value for a range is a mean over photon energy.", "The lowest plasmon is taken as the first energy at which ε₁ rises through zero with an ε₂ under 2, or under 5 if that zero is sharp."], "structure": {"cell": {"a": 2.737, "c": 7.813}, "sites": [["Rh", "1a", 0, 0, 0], ["Ir", "1b", 0.5, 0.5, 0.2304], ["Pt", "1a", 0, 0, 0.4812], ["Pt", "1b", 0.5, 0.5, 0.7471]], "relaxed_in": "r²SCAN", "starting_structure": "a calculated one from the Alexandria database"}, "values": {"unscreened_plasma_energy_of_free_electrons_eV": 7.28, "least_unscreened_plasma_energy_over_polarisations_eV": 6.42, "polarisation_of_plasmon_and_onset": "across c", "lowest_plasmon_eV": null, "interband_onset_eV": null, "reflectance_percent": {"450 nm": 75, "550 nm": 77, "633 nm": 79, "650 nm": 79}, "permittivity_at_633_nm": {"ε1": -28, "ε2": 29}, "interband_ε2": {"0.5 eV": 226, "0.75 eV": 127, "1 eV": 86, "1.25 eV": 51, "1.5 eV": 38, "2 eV": 27, "3 eV": 14, "5 eV": 4.2}, "plasmonic_quality_−ε1/ε2_at_633_nm": 0.98, "colour_CIELAB": {"L*": 91, "a*": 0, "b*": 2, "C*": 2}, "sunlight_absorbed_by_an_opaque_piece_percent": 18, "daylight_through_a_10_nm_film_percent": 12, "width_of_hyperbolic_range_eV": 0.0, "absorption_of_a_small_sphere_in_water_um2_per_um3": {"400 to 700 nm": 8.0, "700 to 1350 nm": 1.5}, "mean_interband_ε2_from_800_to_2500_nm": 94}, "ground_state": {"method": "r²SCAN", "program": "dft", "energy_above_hull_meV_per_atom": 15, "magnetic_order": "none"}, "notes_on_the_results": {"notes": ["The free electrons' plasma energy is 7.28 eV (7.7 across c and 6.4 along c). The plasmon is given for light polarised across c, where the crystal conducts best. That polarisation's ε₁ first rises through zero at 7.16 eV, but with an ε₂ of 3.3 that is too damped to count as a plasmon. With such a loss a zero counts only if its width is under a fifth of its energy, and this one's width is 4.21 eV. That polarisation has no plasmon up to 24 eV.", "For light polarised across c, the ε₂ of the transitions between bands is already over 1 at 0.3 eV, the lowest energy that is looked at, so no onset is given.", "The absorption of a small sphere of it in water has no strong, clear peak between 0.5 and 5 eV, but rises to 104 μm² per μm³ by 5 eV. The sphere's plasmon needs ε₁ near −3.5 and a small ε₂.", "From 7.16 eV to 7.67 eV, ε₁ is negative for one polarisation and positive for another. But to count as hyperbolic it has to be larger in size than ε₂ in both, and no such range is 0.05 eV wide. Within that stretch it comes nearest at 7.40 eV, where ε is 0.20 + 3.7i across c and −0.19 + 3.3i along c."]}, "run_times": {"this_property": ["r²SCAN single point with independent-particle optics (4 atoms, 968 k-points, 484-point k-mesh for the optics, 76 bands, k·p interpolation between the k-points): 57 s on 4 vCPUs (AMD EPYC)."]}}